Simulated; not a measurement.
{"formula": "RbGaH2AsO4F3", "space_group": "C2/c", "property": "infrared spectrum", "method": {"name": "r²SCAN, from the harmonic vibrations at Γ and the Born charges", "program": "dft", "known_error": "In our tests of r²SCAN on 200 measured infrared and Raman lines of 41 crystals, half of the frequencies were within 1.6% and nine in ten within 7%, soft ones worst, but no intensity was compared with a measurement."}, "notes": ["By symmetry, the optical modes are 14Ag + 16Bg, seen in Raman spectra alone; and 19Au + 20Bu, seen in infrared spectra alone.", "Only a few kinds of bond are examined in naming a mode's motion, so it may also stretch others.", "The lines are at their harmonic, transverse frequencies. Stability away from Γ wasn't calculated. Intensities are areas, averaged over directions and for a mole of the formula as it's written. A relative one has the largest as 100, and is null where symmetry forbids the line. Brackets give the direction of the field that is absorbed. Only the main shares of the kinetic energy are given.", "Harmonic stretches of bonds to H lie several per cent above the real ones.", "The remaining notes are on the crystal's structure and ground state.", "The gap in r²SCAN is typically 20 to 30% too narrow, by our tests."], "values": {"infrared_active_lines": 39, "strongest_line_cm-1": 3197, "its_intensity_km_per_mol": 4068, "total_intensity_km_per_mol": 7811, "highest_polar_longitudinal_frequency_cm-1": 3281, "lines": [{"frequency_cm-1": 28, "symmetry": "Bu (⊥ b)", "relative_intensity": 0, "raman_active": false, "kinetic_energy": "Rb 59%, O 27%"}, {"frequency_cm-1": 47, "symmetry": "Au (∥ b)", "relative_intensity": 0, "raman_active": false, "kinetic_energy": "Rb 93%"}, {"frequency_cm-1": 68, "symmetry": "Bg", "relative_intensity": null, "raman_active": true, "kinetic_energy": "O 55%, As 37%", "motion": "shifts H₂AsO₄ groups"}, {"frequency_cm-1": 71, "symmetry": "Bu (⊥ b)", "relative_intensity": 0, "raman_active": false, "kinetic_energy": "Rb 63%, O 17%"}, {"frequency_cm-1": 75, "symmetry": "Bg", "relative_intensity": null, "raman_active": true, "kinetic_energy": "F 43%, O 38%, As 17%"}, {"frequency_cm-1": 79, "symmetry": "Au (∥ b)", "relative_intensity": 0, "raman_active": false, "kinetic_energy": "Rb 58%, O 21%"}, {"frequency_cm-1": 83, "symmetry": "Bu (⊥ b)", "relative_intensity": 0, "raman_active": false, "kinetic_energy": "Rb 44%, O 32%, Ga 15%"}, {"frequency_cm-1": 85, "symmetry": "Au (∥ b)", "relative_intensity": 0, "raman_active": false, "kinetic_energy": "Rb 53%, O 19%, Ga 17%"}, {"frequency_cm-1": 95, "symmetry": "Ag", "relative_intensity": null, "raman_active": true, "kinetic_energy": "O 47%, F 32%, As 19%"}, {"frequency_cm-1": 105, "symmetry": "Bu (⊥ b)", "relative_intensity": 0, "raman_active": false, "kinetic_energy": "Rb 56%"}, {"frequency_cm-1": 106, "symmetry": "Bg", "relative_intensity": null, "raman_active": true, "kinetic_energy": "F 55%, O 38%"}, {"frequency_cm-1": 113, "symmetry": "Au (∥ b)", "relative_intensity": 0, "raman_active": false, "kinetic_energy": "Rb 63%"}, {"frequency_cm-1": 136, "symmetry": "Bu (⊥ b)", "relative_intensity": 1, "raman_active": false, "kinetic_energy": "Ga 35%, F 31%, Rb 18%"}, {"frequency_cm-1": 146, "symmetry": "Au (∥ b)", "relative_intensity": 0, "raman_active": false, "kinetic_energy": "F 67%, Ga 25%"}, {"frequency_cm-1": 156, "symmetry": "Bu (⊥ b)", "relative_intensity": 0, "raman_active": false, "kinetic_energy": "F 36%, O 33%"}, {"frequency_cm-1": 156, "symmetry": "Bg", "relative_intensity": null, "raman_active": true, "kinetic_energy": "O 38%, As 35%, F 27%"}, {"frequency_cm-1": 169, "symmetry": "Ag", "relative_intensity": null, "raman_active": true, "kinetic_energy": "O 43%, F 40%, As 17%"}, {"frequency_cm-1": 175, "symmetry": "Ag", "relative_intensity": null, "raman_active": true, "kinetic_energy": "F 63%, O 24%"}, {"frequency_cm-1": 179, "symmetry": "Bu (⊥ b)", "relative_intensity": 0, "raman_active": false, "kinetic_energy": "F 54%, As 18%, Ga 17%"}, {"frequency_cm-1": 191, "symmetry": "Bg", "relative_intensity": null, "raman_active": true, "kinetic_energy": "F 56%, As 25%, O 18%"}, {"frequency_cm-1": 196, "symmetry": "Au (∥ b)", "relative_intensity": 0, "raman_active": false, "kinetic_energy": "F 49%, O 22%, As 15%"}, {"frequency_cm-1": 202, "symmetry": "Bu (⊥ b)", "relative_intensity": 4, "raman_active": false, "kinetic_energy": "F 54%, Ga 29%"}, {"frequency_cm-1": 216, "symmetry": "Bu (⊥ b)", "relative_intensity": 4, "raman_active": false, "kinetic_energy": "Ga 36%, O 29%, F 25%"}, {"frequency_cm-1": 219, "symmetry": "Au (∥ b)", "relative_intensity": 0, "raman_active": false, "kinetic_energy": "F 55%, Ga 26%, O 15%"}, {"frequency_cm-1": 225, "symmetry": "Ag", "relative_intensity": null, "raman_active": true, "kinetic_energy": "F 49%, O 45%"}, {"frequency_cm-1": 237, "symmetry": "Bg", "relative_intensity": null, "raman_active": true, "kinetic_energy": "O 57%, F 35%"}, {"frequency_cm-1": 240, "symmetry": "Au (∥ b)", "relative_intensity": 2, "raman_active": false, "kinetic_energy": "O 47%, Ga 30%, F 17%"}, {"frequency_cm-1": 244, "symmetry": "Ag", "relative_intensity": null, "raman_active": true, "kinetic_energy": "O 48%, F 48%"}, {"frequency_cm-1": 265, "symmetry": "Bu (⊥ b)", "relative_intensity": 0, "raman_active": false, "kinetic_energy": "F 53%, Ga 27%"}, {"frequency_cm-1": 278, "symmetry": "Au (∥ b)", "relative_intensity": 0, "raman_active": false, "kinetic_energy": "O 73%, Ga 15%", "motion": "bends H₂AsO₄ groups"}, {"frequency_cm-1": 295, "symmetry": "Bu (⊥ b)", "relative_intensity": 0, "raman_active": false, "kinetic_energy": "O 61%, F 19%"}, {"frequency_cm-1": 297, "symmetry": "Ag", "relative_intensity": null, "raman_active": true, "kinetic_energy": "F 45%, O 43%"}, {"frequency_cm-1": 301, "symmetry": "Au (∥ b)", "relative_intensity": 2, "raman_active": false, "kinetic_energy": "O 41%, F 37%, Ga 19%"}, {"frequency_cm-1": 305, "symmetry": "Bg", "relative_intensity": null, "raman_active": true, "kinetic_energy": "F 71%, O 27%"}, {"frequency_cm-1": 337, "symmetry": "Bu (⊥ b)", "relative_intensity": 3, "raman_active": false, "kinetic_energy": "O 59%, As 21%", "motion": "bends H₂AsO₄ groups"}, {"frequency_cm-1": 346, "symmetry": "Ag", "relative_intensity": null, "raman_active": true, "kinetic_energy": "O 66%, F 21%", "motion": "bends H₂AsO₄ groups"}, {"frequency_cm-1": 348, "symmetry": "Bg", "relative_intensity": null, "raman_active": true, "kinetic_energy": "O 56%, F 21%, As 20%", "motion": "bends H₂AsO₄ groups"}, {"frequency_cm-1": 350, "symmetry": "Au (∥ b)", "relative_intensity": 0, "raman_active": false, "kinetic_energy": "Ga 43%, O 31%, As 17%"}, {"frequency_cm-1": 368, "symmetry": "Au (∥ b)", "relative_intensity": 1, "raman_active": false, "kinetic_energy": "Ga 40%, F 37%, O 16%"}, {"frequency_cm-1": 380, "symmetry": "Bg", "relative_intensity": null, "raman_active": true, "kinetic_energy": "F 86%", "motion": "stretches Ga–F"}, {"frequency_cm-1": 388, "symmetry": "Ag", "relative_intensity": null, "raman_active": true, "kinetic_energy": "F 66%, O 30%", "motion": "stretches Ga–F"}, {"frequency_cm-1": 461, "symmetry": "Bu (⊥ b)", "relative_intensity": 5, "raman_active": false, "kinetic_energy": "F 90%", "motion": "stretches Ga–F"}, {"frequency_cm-1": 463, "symmetry": "Bg", "relative_intensity": null, "raman_active": true, "kinetic_energy": "O 52%, F 39%", "motion": "bends H₂AsO₄ groups"}, {"frequency_cm-1": 476, "symmetry": "Bu (⊥ b)", "relative_intensity": 14, "raman_active": false, "kinetic_energy": "F 59%, Ga 27%", "motion": "stretches Ga–F"}, {"frequency_cm-1": 481, "symmetry": "Au (∥ b)", "relative_intensity": 0, "raman_active": false, "kinetic_energy": "F 54%, Ga 25%, O 18%", "motion": "stretches Ga–F"}, {"frequency_cm-1": 490, "symmetry": "Au (∥ b)", "relative_intensity": 5, "raman_active": false, "kinetic_energy": "O 71%, F 19%", "motion": "bends H₂AsO₄ groups"}, {"frequency_cm-1": 511, "symmetry": "Ag", "relative_intensity": null, "raman_active": true, "kinetic_energy": "O 66%, F 34%", "motion": "bends H₂AsO₄ groups"}, {"frequency_cm-1": 514, "symmetry": "Bu (⊥ b)", "relative_intensity": 0, "raman_active": false, "kinetic_energy": "O 63%", "motion": "bends H₂AsO₄ groups"}, {"frequency_cm-1": 519, "symmetry": "Bg", "relative_intensity": null, "raman_active": true, "kinetic_energy": "F 53%, O 39%", "motion": "stretches Ga–F"}, {"frequency_cm-1": 683, "symmetry": "Bu (⊥ b)", "relative_intensity": 3, "raman_active": false, "kinetic_energy": "H 92%", "motion": "bends H₂AsO₄ groups"}, {"frequency_cm-1": 697, "symmetry": "Au (∥ b)", "relative_intensity": 3, "raman_active": false, "kinetic_energy": "H 95%", "motion": "bends H₂AsO₄ groups"}, {"frequency_cm-1": 721, "symmetry": "Bg", "relative_intensity": null, "raman_active": true, "kinetic_energy": "H 78%, O 17%", "motion": "bends H₂AsO₄ groups"}, {"frequency_cm-1": 726, "symmetry": "Ag", "relative_intensity": null, "raman_active": true, "kinetic_energy": "H 86%", "motion": "bends H₂AsO₄ groups"}, {"frequency_cm-1": 764, "symmetry": "Au (∥ b)", "relative_intensity": 2, "raman_active": false, "kinetic_energy": "O 86%", "motion": "stretches As–O symmetrically"}, {"frequency_cm-1": 769, "symmetry": "Ag", "relative_intensity": null, "raman_active": true, "kinetic_energy": "O 78%", "motion": "stretches As–O symmetrically"}, {"frequency_cm-1": 782, "symmetry": "Bu (⊥ b)", "relative_intensity": 5, "raman_active": false, "kinetic_energy": "O 77%, As 21%", "motion": "stretches As–O antisymmetrically"}, {"frequency_cm-1": 795, "symmetry": "Bg", "relative_intensity": null, "raman_active": true, "kinetic_energy": "O 64%, H 19%, As 17%", "motion": "stretches As–O antisymmetrically"}, {"frequency_cm-1": 884, "symmetry": "Au (∥ b)", "relative_intensity": 9, "raman_active": false, "kinetic_energy": "O 90%", "motion": "stretches As–O symmetrically"}, {"frequency_cm-1": 893, "symmetry": "Ag", "relative_intensity": null, "raman_active": true, "kinetic_energy": "O 88%", "motion": "stretches As–O symmetrically"}, {"frequency_cm-1": 893, "symmetry": "Bu (⊥ b)", "relative_intensity": 11, "raman_active": false, "kinetic_energy": "O 81%, As 18%", "motion": "stretches As–O antisymmetrically"}, {"frequency_cm-1": 907, "symmetry": "Bg", "relative_intensity": null, "raman_active": true, "kinetic_energy": "O 79%, As 18%", "motion": "stretches As–O antisymmetrically"}, {"frequency_cm-1": 1217, "symmetry": "Au (∥ b)", "relative_intensity": 3, "raman_active": false, "kinetic_energy": "H 95%", "motion": "bends H₂AsO₄ groups"}, {"frequency_cm-1": 1223, "symmetry": "Ag", "relative_intensity": null, "raman_active": true, "kinetic_energy": "H 95%", "motion": "bends H₂AsO₄ groups"}, {"frequency_cm-1": 1229, "symmetry": "Bg", "relative_intensity": null, "raman_active": true, "kinetic_energy": "H 94%", "motion": "bends H₂AsO₄ groups"}, {"frequency_cm-1": 1229, "symmetry": "Bu (⊥ b)", "relative_intensity": 3, "raman_active": false, "kinetic_energy": "H 93%", "motion": "bends H₂AsO₄ groups"}, {"frequency_cm-1": 3194, "symmetry": "Bg", "relative_intensity": null, "raman_active": true, "kinetic_energy": "H 94%", "motion": "stretches O–H"}, {"frequency_cm-1": 3197, "symmetry": "Bu (⊥ b)", "relative_intensity": 100, "raman_active": false, "kinetic_energy": "H 94%", "motion": "stretches O–H"}, {"frequency_cm-1": 3212, "symmetry": "Ag", "relative_intensity": null, "raman_active": true, "kinetic_energy": "H 94%", "motion": "stretches O–H"}, {"frequency_cm-1": 3224, "symmetry": "Au (∥ b)", "relative_intensity": 5, "raman_active": false, "kinetic_energy": "H 94%", "motion": "stretches O–H"}]}, "structure": {"cell": {"a": 11.887, "b": 8.628, "c": 7.281, "beta": 120.76}, "sites": [["Rb", "4c", 0.25, 0.25, 0], ["Ga", "4a", 0, 0, 0], ["H", "8f", 0.2014, 0.4123, 0.4188], ["As", "4e", 0, 0.3022, 0.25], ["O", "8f", 0.0645, 0.2001, 0.132], ["O", "8f", 0.1214, 0.4236, 0.4286], ["F", "4e", 0, 0.9173, 0.25], ["F", "8f", 0.1735, 0.0661, 0.6095]], "relaxed_in": "r²SCAN", "starting_structure": "a calculated one from the Materials Cloud three-dimensional crystals database, as copied in the data set Massive Atomic Diversity"}, "ground_state": {"method": "r²SCAN", "program": "dft", "energy_above_hull_meV_per_atom": 0, "magnetic_order": "none"}, "notes_on_the_results": {"notes": ["The Born charges, as means over directions and each element's atoms, are 1.28 for Rb, 3.16 for Ga, 0.68 for H, 3.20 for As, −1.36 for O and −1.19 for F. A line's dipole needn't follow from the mean Born charges, since their principal values run from 0.25 to 1.45 for H, from −2.24 to −0.76 for O and from −1.85 to −0.80 for F."]}, "run_times": {"this_property": ["r²SCAN DFPT Γ-point phonons, permittivity and Born charges with their ground state (24 atoms, 36 k-points, further k-points of its own for the field's response): 85 s on 16 vCPUs (Intel Xeon)."]}}